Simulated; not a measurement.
{"formula": "RbTlZrBr6", "space_group": "P-31c", "property": "electric field gradients and quadrupole couplings", "method": {"name": "r²SCAN+rVV10", "program": "dft", "known_error": "In our tests on 74 crystals, 83 quadrupole couplings of various elements lay typically 10% from the measured ones, and within 25% four times in five, though small ones can be far off."}, "notes": ["The gradients are for atoms at rest. Vzz is the tensor's principal value of largest size. A coupling is the size of eQVzz/h, for the isotope's tabulated quadrupole moment Q (Stone, IAEA, INDC(NDS)-0833, 2021).", "Spin–orbit coupling is left out, which can move the gradients at and beside Tl. In our tests it moved some heavy elements' by next to nothing, and Bi's in Bi₂Se₃ by over half.", "We haven't compared a gradient at Tl with measurement, so the known error doesn't cover it.", "The remaining notes are on the crystal's structure and ground state.", "The gap of a halide in r²SCAN+rVV10 is typically 25 to 35% too narrow, by our tests.", "With spin–orbit coupling a gap in r²SCAN+rVV10 is usually too narrow, so it needn't be nearer the real one than the gap without."], "values": {"sites": {"Rb": {"Vzz_1e21_V_per_m2": 1.77, "asymmetry": 0.0, "isotope": "87Rb", "quadrupole_coupling_size_MHz": 5.7, "highest_NQR_line_MHz": 2.85}, "Tl": {"Vzz_1e21_V_per_m2": 5.71, "asymmetry": 0.0}, "Zr": {"Vzz_1e21_V_per_m2": 0.121, "asymmetry": 0.0, "isotope": "91Zr", "quadrupole_coupling_size_MHz": 0.517, "highest_NQR_line_MHz": 0.155}, "Br": {"Vzz_1e21_V_per_m2": 12.8, "asymmetry": 0.56, "Vzz_axis": "towards a neighbouring Zr", "isotope": "79Br", "quadrupole_coupling_size_MHz": 95.2, "highest_NQR_line_MHz": 50.0}}}, "structure": {"cell": {"a": 7.951, "c": 12.469}, "sites": [["Rb", "2b", 0, 0, 0], ["Tl", "2c", "1/3", "2/3", 0.25], ["Zr", "2d", "2/3", "1/3", 0.25], ["Br", "12i", 0.0602, 0.3993, 0.6278]], "relaxed_in": "r²SCAN+rVV10", "starting_structure": "a calculated one from the Alexandria database"}, "ground_state": {"method": "r²SCAN+rVV10", "program": "dft", "energy_above_hull_meV_per_atom": 72, "magnetic_order": "none"}, "notes_on_the_results": {"notes": ["By Löwdin's projections, Br's p orbital along the axis of Vzz holds 1.73 electrons, and the two across it 1.85 each on average. These counts move charge from anions to cations, so they compare only between sites with like neighbours, and to about 0.03 electron. In our tests an imbalance of under 0.2 electron followed the gradient poorly."]}, "run_times": {"this_property": ["r²SCAN+rVV10 single point with electric field gradients (18 atoms, 75 k-points): 18 s on 16 vCPUs (Intel Xeon).", "r²SCAN+rVV10 single point (18 atoms, 75 k-points): 12 s on 16 vCPUs (Intel Xeon).", "Together these used 8.0 vCPU-minutes."]}}